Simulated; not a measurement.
{"formula": "Sc5PdPt4", "space_group": "P4/mmm", "property": "plasma frequency and Fermi velocity", "method": {"name": "r²SCAN", "program": "The DFT code and BoltzTraP2 26.3.1", "known_error": "In our tests on 28 metals, its plasma frequencies missed the measured ones by 13% in the median and were mostly too high, most of all in the magnets Fe and FeSn, at 1.7 and 2.6 times the measured."}, "notes": ["BoltzTraP2 interpolated the bands from 1890 irreducible k-points. The sums over the Fermi surface are at 300 K, without spin–orbit coupling. The plasma frequency is Drude's, unscreened. All electrons are taken to have one mean free path λ, which isn't calculated. Correlations that make electrons heavier are left out."], "structure": {"cell": {"a": 3.29, "c": 16.4}, "sites": [["Sc", "1a", 0, 0, 0], ["Sc", "2g", 0, 0, 0.1994], ["Sc", "2g", 0, 0, 0.3983], ["Pd", "1d", 0.5, 0.5, 0.5], ["Pt", "2h", 0.5, 0.5, 0.0997], ["Pt", "2h", 0.5, 0.5, 0.2995]], "relaxed_in": "r²SCAN", "starting_structure": "a calculated one from the Alexandria database"}, "values": {"plasma_frequency_eV": 6.49, "rms_fermi_velocity_1e5_m_per_s": 7.24, "resistivity_times_mean_free_path_1e-16_ohm_m2": 8.74, "lowest_plasma_frequency_eV": 5.92, "highest_plasma_frequency_eV": 6.76, "resistivity_times_mean_free_path_along_best_axis_1e-16_ohm_m2": 8.12, "resistivity_times_mean_free_path_along_worst_axis_1e-16_ohm_m2": 10.3}, "ground_state": {"method": "r²SCAN", "program": "dft", "energy_above_hull_meV_per_atom": 16, "magnetic_order": "none"}, "notes_on_the_results": {"notes": ["The plasma frequency is 6.76 eV in the ab plane and 5.92 along c, with a root mean square of 6.49. On their own k-mesh, these sums have 0.55 states per eV and atom at the Fermi level.", "The resistivity times λ is 8.12 × 10⁻¹⁶ Ω m² in the ab plane and 10.3 along c, with a harmonic mean of 8.74."]}, "run_times": {"this_property": ["r²SCAN single point with band energies (10 atoms, 288 k-points, bands at 56 k-points): 22 s on 4 vCPUs (AMD EPYC).", "r²SCAN single point with band energies, 9 runs (10 atoms, 288 k-points): from 10 s (bands at 128 k-points) to 24 s (bands at 945 k-points) on 16 vCPUs (AMD EPYC), summing to 2.7 min.", "BoltzTraP2, band interpolation and Boltzmann transport, 5 runs (10 atoms, 10 bands): from 12 s (304 irreducible k-points) to 29 s (1,890 irreducible k-points) on 4 vCPUs (AMD EPYC), summing to 89 s.", "Together these used 50 vCPU-minutes."]}}